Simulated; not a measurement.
{"formula": "La4As2PSe", "space_group": "P2/m", "property": "plasma frequency and Fermi velocity", "method": {"name": "r²SCAN+rVV10", "program": "The DFT code and BoltzTraP2 26.3.1", "known_error": "In our tests on 28 metals, its plasma frequencies missed the measured ones by 13% in the median and were mostly too high, most of all in the magnets Fe and FeSn, at 1.7 and 2.6 times the measured."}, "notes": ["BoltzTraP2 interpolated the bands from 1808 irreducible k-points. The sums over the Fermi surface are at 300 K, without spin–orbit coupling. The plasma frequency is Drude's, unscreened. All electrons are taken to have one mean free path λ, which isn't calculated. Correlations that make electrons heavier are left out."], "values": {"plasma_frequency_eV": 3.33, "rms_fermi_velocity_1e5_m_per_s": 6.85, "resistivity_times_mean_free_path_1e-16_ohm_m2": 30.5, "lowest_plasma_frequency_eV": 3.29, "highest_plasma_frequency_eV": 3.35, "resistivity_times_mean_free_path_along_best_axis_1e-16_ohm_m2": 29.9, "resistivity_times_mean_free_path_along_worst_axis_1e-16_ohm_m2": 31.8}, "structure": {"cell": {"a": 7.482, "b": 4.326, "c": 7.5, "beta": 109.44}, "sites": [["La", "2m", 0.2516, 0, 0.7561], ["La", "2n", 0.2467, 0.5, 0.2425], ["As", "1a", 0, 0, 0], ["As", "1f", 0, 0.5, 0.5], ["P", "1e", 0.5, 0.5, 0], ["Se", "1g", 0.5, 0, 0.5]], "relaxed_in": "r²SCAN+rVV10", "starting_structure": "a calculated one from the Alexandria database"}, "ground_state": {"method": "r²SCAN+rVV10", "program": "dft", "energy_above_hull_meV_per_atom": 6, "magnetic_order": "none"}, "notes_on_the_results": {"notes": ["The plasma frequency is 3.29 eV at 10° from [10−1] and 3.35 across that direction, with a root mean square of 3.33. On their own k-mesh, these sums have 0.26 states per eV and atom at the Fermi level.", "The resistivity times λ is 31.8 × 10⁻¹⁶ Ω m² at 3° from [10−1] and 29.9 across that direction, with a harmonic mean of 30.5."]}, "run_times": {"this_property": ["r²SCAN+rVV10 single point with band energies, 7 runs (8 atoms, 224 k-points): from 11 s (bands at 100 k-points) to 50 s (bands at 1,808 k-points) on 16 vCPUs (AMD EPYC), summing to 2.8 min.", "BoltzTraP2, band interpolation and Boltzmann transport, 4 runs (8 atoms): from 3 s (2 bands, 100 irreducible k-points) to 18 s (2 bands, 1,808 irreducible k-points) on 4 vCPUs (AMD EPYC), summing to 29 s.", "Together these used 47 vCPU-minutes."]}}